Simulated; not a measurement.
{"formula": "Ti4CBi2", "space_group": "I4/mmm", "property": "magnetic ground state among collinear orders", "method": {"name": "r²SCAN", "program": "dft", "known_error": "On metals with no moment on V to Ni or in an f shell in our tests, it told rightly whether a magnet has a net moment or is an antiferromagnet in 4 of 7, gave moments to 7 of 18 that have no magnetic order, and made weak magnets' moments several times too large. Its competing phases and elements may have used any of our builds. Put on one zero, their energies agreed within 0.13 meV per atom in nine of ten, but about one magnetic run in fifty ended in another state."}, "notes": ["The moments are spins alone, and a site's is that within a sphere whose radius is about 0.4 of its atom's shortest bond.", "A label such as Ti1 counts that element's sites, in the structure's order.", "The values with spin–orbit coupling rest on a further run, with no atom moved and the spins started along c. All the others leave it out.", "r²SCAN can give a metal moments that are too large, or that the real one lacks, and can choose the wrong order."], "caution": "Some of these results are doubtful; see the notes after them.", "values": {"magnetic_order": "antiferromagnetic", "kind_of_order_is_decided_in_this_method": true, "net_moment_μB_per_formula_unit": 0.0, "site_moments_μB": {"Ti1": [0.16, -0.16], "Ti2": [0.7, -0.7], "C": [0.07, -0.07]}, "with_spin_orbit": {"sizes_of_spin_moments_μB": {"Ti": {"from": 0.09, "to": 0.7}}}, "without_it_on_the_same_k_points": {"sizes_of_spin_moments_μB": {"Ti": {"from": 0.13, "to": 0.7}}}, "list_of_orders": [{"order": "the ground state's order (spins opposed in half of the Ti1–Ti2 pairs at 2.95 Å, none of the Ti2–Ti2 pairs at 4.05 Å, half at 4.34 Å and all of the Ti1–Ti1 pairs at 7.16 Å)", "energy_meV_per_magnetic_atom": -16.6}, {"order": "spins opposed in half of the Ti1–Ti2 pairs at 2.95 Å, none of the Ti2–Ti2 pairs at 4.05 Å, half at 4.34 Å and none of the Ti1–Ti1 pairs at 7.16 Å", "energy_meV_per_magnetic_atom": -15.0}, {"order": "parallel spins", "energy_meV_per_magnetic_atom": 0}]}, "structure": {"cell": {"a": 4.257, "c": 14.409}, "sites": [["Ti", "4c", 0, 0.5, 0], ["Ti", "4e", 0, 0, 0.1437], ["C", "2a", 0, 0, 0], ["Bi", "4e", 0, 0, 0.351]], "relaxed_in": "r²SCAN", "starting_structure": "a calculated one from the Alexandria database"}, "ground_state": {"method": "r²SCAN", "program": "dft", "energy_above_hull_meV_per_atom": 32}, "notes_on_the_results": {"notes": ["By their coarse meshes of k-points, the list's energies can be several meV off.", "Spins are parallel out to 4.14 Å, and opposed in all of the Ti2–Ti2 pairs at 4.26 Å and in half at 4.30 Å. That leaves out the Ti atoms with smaller moments. The spins form alternating (110) layers, 3.0 Å apart.", "This is the lowest state found from 13 collinear starts. The list's distances and energies, per magnetic atom, are from rougher runs with fewer k-points, on the structure relaxed from parallel spins. With the two compared states relaxed and with the full k-points, this state lies 28 meV per magnetic atom below parallel spins. The list leaves out further states, from +2.1 up. The atoms that count as magnetic here are half of the Ti."]}}